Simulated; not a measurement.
{"formula": "Sc3CoSi3", "space_group": "C2/m", "property": "plasma frequency and Fermi velocity", "method": {"name": "r²SCAN", "program": "The DFT code and BoltzTraP2 26.3.1", "known_error": "In our tests on 28 metals, its plasma frequencies missed the measured ones by 13% in the median and were mostly too high, most of all in the magnets Fe and FeSn, at 1.7 and 2.6 times the measured."}, "notes": ["BoltzTraP2 interpolated the bands from 2576 irreducible k-points. The sums over the Fermi surface are at 300 K, without spin–orbit coupling. The plasma frequency is Drude's, unscreened. All electrons are taken to have one mean free path λ, which isn't calculated. Correlations that make electrons heavier are left out.", "These are the figures of the magnetic order that is given, and can change much with that order.", "The remaining notes are on the crystal's structure and ground state.", "r²SCAN can give a metal moments that are too large, or that the real one lacks, and can choose the wrong order."], "caution": "The crystal's structure or ground state is in some doubt; see the notes after the results.", "values": {"plasma_frequency_eV": 1.83, "rms_fermi_velocity_1e5_m_per_s": 2.24, "resistivity_times_mean_free_path_1e-16_ohm_m2": 34.9, "lowest_plasma_frequency_eV": 1.18, "highest_plasma_frequency_eV": 2.38, "resistivity_times_mean_free_path_along_best_axis_1e-16_ohm_m2": 22.2, "resistivity_times_mean_free_path_along_worst_axis_1e-16_ohm_m2": 73.8}, "structure": {"cell": {"a": 9.833, "b": 3.969, "c": 12.745, "beta": 110.63}, "sites": [["Sc", "4i", 0.025, 0, 0.3799], ["Sc", "4i", 0.0991, 0, 0.9194], ["Sc", "4i", 0.2443, 0, 0.2271], ["Co", "4i", 0.2535, 0, 0.5862], ["Si", "4i", 0.3644, 0, 0.4541], ["Si", "4i", 0.3812, 0, 0.9241], ["Si", "4i", 0.4533, 0, 0.7592]], "relaxed_in": "r²SCAN", "starting_structure": "a calculated one from the Open Quantum Materials Database"}, "ground_state": {"method": "r²SCAN", "program": "dft", "energy_above_hull_meV_per_atom": 0, "magnetic_order": "antiferromagnetic", "kind_of_order_is_decided_in_this_method": false}, "notes_on_the_results": {"notes": ["The plasma frequency is 2.38 eV at 3° from a, 1.73 along b and 1.18 at 3° from the normal to the ab plane, with a root mean square of 1.83. On their own k-mesh, these sums have 0.42 states per eV and atom at the Fermi level.", "The resistivity times λ is 22.2 × 10⁻¹⁶ Ω m² at 2° from a, 36.6 along b and 73.8 at 2° from the normal to the ab plane, with a harmonic mean of 34.9.", "The remaining notes are on the crystal's structure and ground state.", "Learned potentials relaxed some other structures of this formula and put them higher, and DFT didn't calculate them, so one may still be lower.", "The magnetic order is undecided, since the lowest states are too close to rank with confidence."]}, "run_times": {"this_property": ["r²SCAN single point with band energies, 17 runs (28 atoms, 256 k-points, spin-polarised): from 1.7 min (bands at 48 k-points) to 4.5 min (bands at 368 k-points) on 16 vCPUs (AMD EPYC), summing to 65 min.", "BoltzTraP2, band interpolation and Boltzmann transport, 5 runs (28 atoms): from 7 s (32 bands, 48 irreducible k-points) to 46 s (34 bands, 2,576 irreducible k-points) on 4 vCPUs (AMD EPYC), summing to 81 s.", "Together these used 17 vCPU-hours."]}}